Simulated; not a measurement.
{"formula": "AgSCN", "space_group": "C2/c", "property": "elastic stiffness", "method": {"name": "r²SCAN, from the stresses under strains of about 1% with the atoms relaxed, at 0 K", "program": "dft", "known_error": "In our tests of r²SCAN on semiconductors and insulators without moments, the bulk modulus was typically 6% from the measured one (167 crystals), and the shear modulus 4%, mostly too high (57)."}, "notes": ["The constants are the independent ones, in Voigt's notation, with x along a and y in the plane of a and b.", "The first three moduli are a polycrystal's, as Hill's means of Reuss's and Voigt's bounds, and they give the sound speeds and the Debye temperature. The hydrostatic bulk modulus is a single crystal's, in the limit of zero pressure. The minimum conductivity is Cahill's estimate of what vibrations alone would carry in the same solid fully disordered, at high temperature, and isn't the crystal's.", "An elastically stable crystal can still have unstable vibrations.", "The remaining notes are on the crystal's structure and ground state.", "r²SCAN puts Cu's and Ag's filled d levels too high, so such a compound's gap is typically 0.6 to 1.1 eV too narrow, and can close."], "caution": "Some of these results are doubtful; see the notes after them.", "structure": {"cell": {"a": 8.751, "b": 8.066, "c": 8.129, "beta": 94.13}, "sites": [["Ag", "8f", 0.0955, 0.1426, 0.0996], ["C", "8f", 0.1426, 0.3936, 0.6103], ["N", "8f", 0.0574, 0.2978, 0.5478], ["S", "8f", 0.239, 0.0314, 0.8024]], "relaxed_in": "r²SCAN", "starting_structure": "a measured one from the Crystallography Open Database"}, "values": {"bulk_modulus_GPa": 23.3, "shear_modulus_GPa": 8.0, "young_modulus_GPa": 21.5, "poisson_ratio": 0.35, "elastically_stable": true, "elastic_constants_GPa": {"C11": 33.4, "C12": 24.9, "C13": 25.6, "C22": 33.8, "C23": 19.1, "C33": 35.2, "C44": 10.5, "C55": 14.0, "C66": 15.5, "C15": 12.8, "C25": 9.1, "C35": 7.3, "C46": 7.5}, "density_g_per_cm3": 3.85, "hydrostatic_bulk_modulus_GPa": 19.7, "bulk_modulus_bounds_GPa": [19.7, 26.8], "shear_modulus_bounds_GPa": [5.8, 10.2], "universal_anisotropy_index": 4.1, "bulk_over_shear_modulus": 2.91, "young_moduli_along_x_y_z_GPa": [7.3, 15.2, 14.9], "linear_compressibilities_along_x_y_z_per_TPa": [26.6, 15.6, 8.69], "longitudinal_sound_speed_km_per_s": 2.97, "transverse_sound_speed_km_per_s": 1.44, "mean_sound_speed_km_per_s": 1.62, "debye_temperature_K": 184, "minimum_lattice_thermal_conductivity_W_per_m_K": 0.48}, "measured": ["Measured: density 4 g/cm³.", "Measured: density 3.746 g/cm³."], "ground_state": {"method": "r²SCAN", "program": "dft", "energy_above_hull_meV_per_atom": 268, "magnetic_order": "none"}, "notes_on_the_results": {"notes": ["The crystal is so anisotropic that its polycrystal's moduli are only a rough guide."]}, "run_times": {"this_property": ["r²SCAN relaxation in a fixed cell for the elastic constants, 9 runs (16 atoms, 72 k-points): from 23 s (3 steps) to 83 s (7 steps) on 16 vCPUs, summing to 8.7 min."]}}